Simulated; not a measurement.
{"formula": "TlMnAs3S6", "space_group": "P31c", "property": "band gap", "method": {"name": "HSE06, without phonons or spin–orbit coupling, but for the values that name the coupling", "program": "dft", "known_error": "In our tests on 44 magnetic insulators of 3d metals, HSE06 missed the measured gap, mostly an edge of absorption, by 0.7 eV on average, and was usually too wide."}, "notes": ["Whether the gap is direct is judged in the zone of the magnetic cell, which is twice as large as the crystal's primitive cell and folds its bands.", "That is with the moments along c, and is only an estimate, since a magnet's band edges may be other states in the two methods.", "The remaining notes are on the crystal's structure and ground state.", "r²SCAN can choose the wrong magnetic order, or give one to a crystal that really has none."], "values": {"band_gap_eV": 2.48, "gap_type": "indirect, but nearly direct", "least_direct_gap_eV": 2.51, "band_gap_with_spin_orbit_eV": 2.45}, "structure": {"cell": {"a": 9.848, "c": 6.467}, "sites": [["Tl", "2b", "1/3", "2/3", 0], ["Mn", "2a", 0, 0, 0.2302], ["As", "6c", 0.0784, 0.3686, 0.4336], ["S", "6c", 0.0344, 0.4966, 0.7033], ["S", "6c", 0.1163, 0.2402, 0.9823]], "relaxed_in": "r²SCAN", "starting_structure": "a measured one from the Crystallography Open Database"}, "ground_state": {"method": "r²SCAN", "program": "dft", "energy_above_hull_meV_per_atom": 4, "band_gap_eV": 1.6, "band_gap_with_spin_orbit_eV": 1.57, "magnetic_order": "antiferromagnetic"}, "notes_on_the_results": {"notes": ["The gap with spin–orbit coupling is HSE06's, less the 0.03 eV that the coupling takes from the gap in r²SCAN on this structure."]}, "run_times": {"this_property": ["HSE06 single point with band energies (44 atoms, 6 k-points, bands at 10 k-points, spin-polarised): 7.4 min on 32 vCPUs (AMD EPYC)."]}}